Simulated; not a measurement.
{"formula": "Cu4AuSb", "space_group": "F-43m", "property": "Mössbauer parameters", "of": {"nucleus": "121Sb"}, "method": {"name": "r²SCAN", "program": "dft", "known_error": "In our tests its isomer shifts missed 16 measured ones by 0.5 mm/s on average, and its quadrupole couplings missed 83 measured ones of various elements, three of them Sb's, by 10% in the median."}, "notes": ["The parameters are for atoms at rest. Velocities are for the γ ray of 37.13 keV.", "The isomer shift is against InSb, from the density at the nucleus by a straight line that is fitted to the measured shifts of 16 sites. In our tests that line put InSb itself at +0.47 mm/s, and not at zero. How well it ranks similar crystals hasn't been tested.", "The values leave out spin–orbit coupling."], "structure": {"cell": {"a": 7.01}, "sites": [["Cu", "16e", 0.6253, 0.6253, 0.6253], ["Au", "4a", 0, 0, 0], ["Sb", "4c", 0.25, 0.25, 0.25]], "relaxed_in": "r²SCAN", "starting_structure": "a calculated one from the Alexandria database"}, "values": {"sites": {"Sb": {"isomer_shift_mm_per_s": -1.84, "quadrupole_coupling_mm_per_s": 0}}}, "ground_state": {"method": "r²SCAN", "program": "dft", "energy_above_hull_meV_per_atom": 108, "magnetic_order": "none"}, "notes_on_the_results": {"notes": ["By Löwdin's projections, Sb's valence shell holds 1.82 s and 3.68 p electrons. These counts move charge from anions to cations, so they compare only between sites with like neighbours, and to about 0.03 electron. In a few test crystals an s electron was worth about −19 mm/s of shift, and a p electron +1."]}, "run_times": {"this_property": ["r²SCAN single point with electric field gradients, 2 runs (6 atoms): 32 s (13×13×13 k-mesh) and 53 s (17×17×17 k-mesh) on 4 vCPUs (Intel Xeon).", "r²SCAN single point (6 atoms, 1,024 k-points): 21 s on 4 vCPUs (Intel Xeon).", "Together these used 7.1 vCPU-minutes."]}}